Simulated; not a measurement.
{"fragment": "Si3H8", "formula": "Si3H8", "covered_by": "CH2CHCH2*, 4 in the cell, or 2.5 a nm²", "face": "IrSi(011)", "about": "Part of a network of reactions for the thermal atomic layer deposition of IrSi on itself. The slab was cut from the crystal at rev-vdW-DF2's lattice (a = 5.556, b = 3.295, c = 6.265 Å), and is 7.4 Å thick, with its lowest 50% of atoms held and Si outermost. In rev-vdW-DF2 it had the lowest surface energy, by only 1 to 3%, of 38 endings of 9 low-index faces that aren't polar, each in its smallest cell, at chemical potentials midway between those of the film's equilibria with its two neighbouring solids. In rev-vdW-DF2's tests of this slab with Cl, CO and an adatom, a finer k-mesh than the energies' moved an energy of adsorption by up to 0.03 eV (1.6%), and more held layers by 0.07 eV (4.1%), where the percentages are of those energies' mean size.", "method": "Plane-wave PAW DFT in our DFT code. rev-vdW-DF2 made the structures and vibrations, from starts that learned potentials proposed, and r²SCAN+rVV10, optB88-vdW and RPBE are single points on those structures. optB88-vdW is close kin to rev-vdW-DF2, so their agreement shows little. RPBE has no dispersion, so it binds large fragments too weakly, to the slab and to each other. A star marks what is adsorbed. Energies are electronic, with no zero-point energy unless they say so. PET-MAD ran with D3 dispersion. The slab is Ir48Si48, with its lowest 48 atoms held, in a cell of 1.57 nm² by 27.5 Å, with a dipole correction. Its k-mesh is 2×2 shifted for structures and 2×2 shifted for energies, which are extrapolated from a Gaussian smearing of 0.2 eV. Each energy had a search for lower electronic states. rev-vdW-DF2's also tested for a magnet, and the other methods have spin only where it found one. In a bond or a structure the slab's atoms are marked (s) and the layer's (l), and z is from the slab's highest atom under the layer alone. Atoms count as bonded within 1.22 times the sum of their covalent radii plus 0.1 Å, and hollows of different stacking aren't told apart. Wavenumbers are with the slab held still, so by the reduced mass the stretch of a bond to one of its atoms is too low, by up to about half where that atom is much the lighter. The layer is held still too, so the stretch of a heavy atom's bond to one of its light atoms can be several times too low. The layer's copies are spectators, and whatever the equation names is added to them. Every structure has that same count, which stay whole on the slab but are arranged anew, and its energy is taken against the layer alone, as its own search arranged it, which needn't be the lowest way. What is added can squeeze the spectators into the rest of a small cell, which can cost more than on a wide face at this coverage. Only a metal atom that is added, bare or in a complex, may bond to spectators, and not if one of its ligands is their like. Any other bond to one counts as another species, and so as another step. Whether such a layer would form, or last at a process's temperature, isn't tested here.", "the_layer_alone_in_rev-vdW-DF2": {"copies_by_their_bonds": {"C to 1 Ir; C to 1 Si (×2)": 4}}, "known_errors": ["Against 9 binding energies of H, O and small molecules on Ru, Rh and Ir, derived from measurements, the mean absolute error was 0.33 eV (29% of the mean size) in rev-vdW-DF2, 0.49 (43%) in r²SCAN+rVV10, 0.33 (29%) in optB88-vdW and 0.29 (25%) in RPBE. In rev-vdW-DF2, all of them were too strong. RPBE's error is mostly that of NH₃ and two alkanes, which it binds too weakly or not at all. In rev-vdW-DF2, 7 differences between them of over 0.2 eV (0.61 on average) were 25% off, and 100% had the right sign. So rev-vdW-DF2 missed our pass mark (0.2 eV and 25%, with differences under 50% off and 85% right in sign). Trends between faces are barely tested. No measured case had a halogen, a precursor or a large ligand, or was on Mo or a compound.", "That check is of clean faces. Among spectators only two values were checked, water's binding among O on Ru and CO's barrier to burning among O on Rh (with 0.44 of a layer, against the measured 0.5), and the mean absolute error was 0.18 eV (20% of the mean size) in rev-vdW-DF2, 0.33 (37%) in r²SCAN+rVV10, 0.18 (21%) in optB88-vdW and 0.27 (30%) in RPBE. These are too few for a pass.", "A lower arrangement may exist. A fragment that is no step's reactant has seldom had such a start.", "Of 161 random states and tops on covered faces, a search twice as long from another seed found one lower by over 0.1 eV for 29 (18%), by 1.12 eV at most, and only a higher one for 25. It found one for 1 of the 2 that had none.", "In 14 random cases with no spin in the narrower cells, VASP's r²SCAN+rVV10 gave the saddles' heights over their two ends within 0.008 eV of this program's on average (1.0% of their mean size), and 0.04 eV at worst."], "search": "The learned potential PET-MAD relaxed 56 starts, and then 48 changes to the lowest. The starts brought the free molecule down onto the layer or into a hole in it, or took its poses from the clean face, so a lower form may lie behind a barrier. Some were set aside, as it broke up (10 starts). Another learned potential relaxed the lowest again. DFT relaxed 5 of the proposed structures.", "reaction": "Si3H8(g) → Si3H8*", "its_energy_eV": {"covered": {"rev-vdW-DF2": -0.44, "r²SCAN+rVV10": -0.45, "optB88-vdW": -0.59, "RPBE": 0.34, "range": "0.93 eV, 204% of their mean size (0.15 eV without RPBE)", "signs": "differ, but only by RPBE's"}, "clean": {"rev-vdW-DF2": -0.59, "r²SCAN+rVV10": -0.7, "optB88-vdW": -0.63, "RPBE": 0.42}}, "rise_from_the_clean_face_eV": {"rev-vdW-DF2": 0.16, "r²SCAN+rVV10": 0.24, "optB88-vdW": 0.04, "RPBE": -0.08, "range": "0.32 eV, 246% of their mean size (0.20 eV without RPBE)", "signs": "differ, but only by RPBE's"}, "in_rev-vdW-DF2": {"bonded": "it lies clear of the slab", "bonded_on_the_clean_face": "H to 1 Ir", "bonds_to_the_slab_Å": "none, and the nearest contact is 3.46 Å", "own_bonds_Å": {"Si1–H2": 1.5, "Si1–H3": 1.5, "Si1–H4": 1.5, "Si1–Si5": 2.35, "Si5–H6": 1.5, "Si5–H7": 1.5, "Si5–Si8": 2.35, "Si8–H9": 1.5, "Si8–H10": 1.5, "Si8–H11": 1.49}, "bader_charge_e": -0.01, "bader_charges_e": {"Si1": 1.93, "Si5": 1.26, "Si8": 1.94}, "work_function_eV": {"the_layer_alone": 4.29, "with_it": 4.39}, "wavenumbers_cm-1": "28 41 51 57 81 93 132 184 195 328 358 422 440 449 548 574 688 695 842 862 899 915 920 922 927 2118 2119 2128 2134 2137 2145 2145 2154", "to_the_nearest_spectators_Å": ["Si1–H(l) 2.82", "Si8–H(l) 3.14", "Si1–H(l) 3.28"], "structure_Å": "Si1 0.00 0.00 3.80; H2 0.17 0.25 2.34; H3 -0.85 1.09 4.37; H4 -0.72 -1.30 3.98; Si5 2.05 -0.05 4.95; H6 2.64 1.32 4.95; H7 1.75 -0.40 6.38; Si8 3.68 -1.58 4.20; H9 3.96 -1.46 2.73; H10 4.96 -1.32 4.94; H11 3.25 -2.98 4.48; H(l) 1.41 -1.82 2.17; H(l) 3.80 1.07 2.51; H(l) -2.92 -0.53 2.42"}, "notes": ["Si3H8* is bound differently on the clean face (H to 1 Ir), so the two faces' values are of unlike states."], "doubts": ["Some of these results are doubtful; see the notes after them."], "notes_on_the_results": {"doubts": ["On PET-MAD 10 of 56 starts of Si3H8* broke up, so it may split where it reaches the slab, as most of those starts put it in a ready hole in the layer. Its state is only the lowest that stayed whole.", "In rev-vdW-DF2 3 of 5 starts of Si3H8* on the clean face didn't stay as they were. The lowest of those became SiH3SiH2SiH2* + H*, 0.68 eV below the given state, which may be short-lived.", "On PET-MAD 49 of 112 starts of Si3H8* on the clean face broke up, so it may split as it lands. Its state is only the lowest that stayed whole."]}, "run_times": ["a search for a fragment's layers with the learned potential PET-MAD (208 atoms): 10,047 s on 16 vCPUs (AMD EPYC).", "anneals by molecular dynamics, and relaxations with a learned potential, and not DFT (128 atoms): 137 s on one shared H100.", "relaxations with a learned potential, and not DFT, 2 runs (128 to 139 atoms): 2 to 3 s each on one shared H100.", "rev-vdW-DF2 relaxation of a slab in our DFT code, 9 runs (128 to 139 atoms): 119 to 554 s each on 16 vCPUs (AMD EPYC, Intel Xeon).", "rev-vdW-DF2 single point on a slab in our DFT code, with a search for lower electronic states, 4 runs (128 to 139 atoms): 56 to 772 s each on 16 vCPUs (AMD EPYC, Intel Xeon).", "a search for a fragment's poses with the learned potential PET-MAD (107 atoms): 722 s on 16 vCPUs (AMD EPYC).", "a search for a fragment's poses among spectators with the learned potential PET-MAD (139 atoms): 724 s on 16 vCPUs (AMD EPYC).", "r²SCAN+rVV10 single point on a slab in our DFT code, with a search for lower electronic states, 2 runs (128 to 139 atoms): 270 to 282 s each on 16 vCPUs (Intel Xeon).", "optB88-vdW single point on a slab in our DFT code, with a search for lower electronic states, 2 runs (128 to 139 atoms): 45 to 156 s each on 16 vCPUs (AMD EPYC, Intel Xeon).", "RPBE single point on a slab in our DFT code, with a search for lower electronic states, 2 runs (128 to 139 atoms): 39 to 44 s each on 16 vCPUs (Intel Xeon).", "rev-vdW-DF2 force constants of an adsorbate by finite differences in our DFT code, 2 runs (139 atoms): 1,157 to 1,520 s each on 16 vCPUs (Intel Xeon)."]}